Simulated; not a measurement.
{"step": "Co(CH3NC(CH3)NCH2)(Me-amd)* → Co(Me-amd)* + CH3NC(CH3)NCH2*", "abbreviations": {"Me-amd": "N,N'-dimethylacetamidinate, C4H9N2"}, "face": "Co(0001)", "about": "Part of a network of reactions for the thermal atomic layer deposition of Co on itself. The slab was cut from the crystal at rev-vdW-DF2's lattice (a = 2.478, c = 4.003 Å), and is 6.0 Å thick, with its lowest 50% of atoms held. It's a magnet in rev-vdW-DF2, with up to 1.7 μB on an atom, and the learned potentials that proposed its structures take no spin. In rev-vdW-DF2's tests of this slab with Cl, CO and an adatom, a finer k-mesh than the energies' moved an energy of adsorption by up to 0.02 eV (1.2%), a wider cell (where the site was the same) by 0.01 eV (0.7%), and more held layers by 0.02 eV (0.9%), where the percentages are of those energies' mean size. r²SCAN+rVV10 makes the clean slab a stronger magnet than rev-vdW-DF2 does (1.80 μB an atom against 1.67), and can stand apart on it: counted from CH₄ and H₂, it puts a C atom 0.67 eV higher, against at most 0.13 on the pure metals without spin.", "method": "Plane-wave PAW DFT in our DFT code. rev-vdW-DF2 made the structures and vibrations, from starts that learned potentials proposed, and r²SCAN+rVV10, optB88-vdW and RPBE are single points on those structures. optB88-vdW is close kin to rev-vdW-DF2, so their agreement shows little, and RPBE has no dispersion, so it binds large fragments too weakly. A star marks what is adsorbed. Each fragment is alone in its cell on a clean face, where a film that grows is crowded and rough. Energies are electronic, with no zero-point energy unless they say so. The slab is Co100, with its lowest 50 atoms held, in a cell of 1.33 nm² by 22.5 Å, with a dipole correction. Its k-mesh is 2×2 shifted for structures and 2×2 shifted for energies, which are extrapolated from a Gaussian smearing of 0.2 eV. Each energy had a search for lower electronic states. rev-vdW-DF2's also tested for a magnet, and the other methods have spin only where it found one. Wavenumbers are with the slab held still, so by the reduced mass the stretch of a bond to one of its atoms is too low, by up to about half where that atom is much the lighter. Reactants and products are each at their lowest found, and apart, from runs that aren't among those timed here. Atoms count as bonded within 1.22 times the sum of their covalent radii plus 0.1 Å, and hollows of different stacking aren't told apart.", "search": "The learned potential PET-MAD began 32 scans, and refined the lowest, which it also tried at 24 other places. Another learned potential climbed from 32 copies of the lowest tops. DFT tried 2 of the lowest paths, and a lower one may exist. Moves between sites and conformers are taken to be faster than the step. One calculator jumped between all these structures, which is the likely cause of any warning on its trajectory's energy.", "known_errors": ["Against 15 barriers of small molecules on Ru, Rh, Ir and NiAl, derived from measurements (three are those of functionals that match molecular beams, one of them RPBE), the mean absolute error was 0.41 eV (46% of the mean size) in rev-vdW-DF2, 0.50 (55%) in r²SCAN+rVV10, 0.35 (39%) in optB88-vdW and 0.16 (18%) in RPBE. On average rev-vdW-DF2 put the 7 from the gas 0.56 eV (77%) too low, the 5 splittings on the surface 0.29 eV (31%) too low and the 3 recombinations 0.28 eV (22%) too high. In rev-vdW-DF2, 29 differences between them of over 0.2 eV (0.87 on average) were 58% off, and 86% had the right sign. So rev-vdW-DF2 missed our pass mark (0.2 eV and 25%, with differences under 50% off and 85% right in sign). RPBE met it. Trends between faces are barely tested. No measured case had a halogen, a precursor or a large ligand, or was on Mo or a silicide.", "In all 26 whole reactions that were checked against tabulated enthalpies (of metal halides, carbonyls and RuO₄), all four methods put the way from the gaseous precursor to the film too far uphill, by a mean 1.6 to 1.9 eV a molecule (47% to 57% of the mean size). Their spread doesn't show this error, and how it's shared among the steps is unknown.", "A random 162 steps were searched again on PET-MAD alone, about three times as hard and from another seed. In rev-vdW-DF2 its top was over 0.1 eV lower (about 14% of a typical barrier) in 24, and that much higher in 11. Only 10 of the lower ones were converged saddles that lead to the products, and those were at most 0.5 eV lower.", "As a test of the program alone, VASP made r²SCAN+rVV10 single points on the same structures for 1099 steps of smaller fragments without spin. Its barriers differed from our DFT code's by a mean 0.004 eV (0.6% of their mean size), and by at most 0.03."], "outcome": "The top is a saddle that was converged on DFT's forces, with a negative curvature along its mode. DFT relaxations from its two sides gave the structures before and after it. Those could stop at 0.05 eV/Å, so either may be a shelf and no true minimum.", "top_above_the_reactants_eV": {"rev-vdW-DF2": 0.94, "r²SCAN+rVV10": 0.5, "optB88-vdW": 0.89, "RPBE": 0.72, "range": "0.44 eV, 58% of their mean size (0.44 eV without RPBE)"}, "reaction_energy_eV": {"rev-vdW-DF2": 0.12, "r²SCAN+rVV10": -0.26, "optB88-vdW": 0.0, "RPBE": -0.83, "range": "0.95 eV, 314% of their mean size (0.38 eV without RPBE)", "signs": "differ"}, "rates": {"about": "By transition-state theory, at kT/h over the highest in free energy of the top and the two sides, with no tunnelling, diffusion or count of equivalent paths. Where two fragments meet, a constant is per site, and is to be multiplied by both coverages. The adsorbate's atoms vibrate harmonically on a rigid slab, with imaginary modes and those under 50 cm⁻¹ raised to that, which understates the entropy of what is loosely bound.", "°C": [200, 300, 400], "forward": {"rev-vdW-DF2_zero_point_change_to_the_top_eV": -0.04, "rev-vdW-DF2_prefactor_over_the_top_at_300_°C_per_s": "1.1e+14", "log10_rate_constant_per_s": {"rev-vdW-DF2": [4.4, 6.2, 7.4], "r²SCAN+rVV10": [9.1, 10.0, 10.7], "optB88-vdW": [4.9, 6.6, 7.7], "RPBE": [6.8, 8.1, 9.0], "range": [4.7, 3.8, 3.3], "range_without_RPBE": [4.7, 3.8, 3.3]}}, "backward": {"rev-vdW-DF2_zero_point_change_to_the_top_eV": -0.06, "rev-vdW-DF2_prefactor_over_the_top_at_300_°C_per_s": "3.5e+11", "log10_rate_constant_per_s": {"rev-vdW-DF2": [3.4, 4.8, 5.8], "r²SCAN+rVV10": [4.0, 5.3, 6.3], "optB88-vdW": [2.7, 4.2, 5.3], "RPBE": [-4.4, -1.6, 0.4], "range": [8.4, 6.9, 5.9], "range_without_RPBE": [1.3, 1.1, 1.0]}}}, "in_rev-vdW-DF2": {"apart": {"Co(CH3NC(CH3)NCH2)(Me-amd)*": "Co to 2 Co; C to 1 Co (×3); N to 1 Co (×4)", "Co(Me-amd)*": "Co to 3 Co; N to 1 Co (×2)", "CH3NC(CH3)NCH2*": "C to 1 Co; N to 2 Co; N to 1 Co"}, "along_the_path": {"before": {"eV_against_the_top_on_the_structures_mesh": -0.49, "parting_Co1–N11_Å": 1.99, "bonded": "Co to 4 Co; C to 1 Co (×2); N to 2 Co (×2); N to 1 Co (×2)"}, "top": {"eV_against_the_top_on_the_structures_mesh": 0.0, "parting_Co1–N11_Å": 3.36, "bonded": "Co to 3 Co; C to 1 Co (×2); N to 2 Co (×2); N to 1 Co (×2)"}, "after": {"eV_against_the_top_on_the_structures_mesh": -0.14, "parting_Co1–N11_Å": 3.66, "bonded": "Co to 3 Co; C to 1 Co (×3); N to 2 Co (×3); N to 1 Co"}}, "at_the_top": {"bonds_to_the_slab_Å": {"Co1–Co(s)": [2.19, 2.29, 2.41], "C2–Co(s)": [1.98], "N5–Co(s)": [2.03, 2.07], "N11–Co(s)": [1.98], "N20–Co(s)": [1.99, 2.04], "C21–Co(s)": [2.0], "N26–Co(s)": [2.04]}, "own_bonds_Å": {"C2–N5": 1.44, "N5–C6": 1.36, "C6–C7": 1.5, "C6–N11": 1.36, "N11–C12": 1.47, "C16–N20": 1.48, "N20–C21": 1.45, "C21–C22": 1.52, "Co1–N26": 1.94, "C21–N26": 1.44, "N26–C27": 1.47}, "bader_charge_e": -1.21, "bader_charges_e": {"Co1": 0.36, "C2": 0.16, "N5": -1.14, "C6": 0.88, "C7": 0.02, "N11": -1.09, "C12": 0.31, "C16": 0.3, "N20": -1.02, "C21": 0.51, "C22": 0.01, "N26": -1.01, "C27": 0.31}, "work_function_eV": {"clean": 5.22, "with_it": 3.62}, "d_band_centre_of_the_bonded_atoms_when_clean_eV": -1.39, "moment_of_the_cell_μB": {"clean": 165.6, "with_it": 165.14}, "largest_move_of_a_slab_atom_Å": 0.21, "wavenumbers_cm-1": "69i 37 81 86 93 108 112 138 146 159 168 188 205 212 217 239 252 253 266 271 285 309 320 328 340 377 382 473 486 494 521 544 573 605 618 721 779 851 921 967 976 990 998 1021 1035 1067 1067 1070 1071 1103 1117 1120 1129 1139 1190 1313 1333 1337 1353 1371 1383 1396 1402 1408 1410 1415 1418 1424 1428 1434 1434 1437 1445 2834 2873 2884 2888 2919 2933 2935 2942 2945 2980 2981 2985 3010 3014 3018 3057 3066", "structure_Å": "Co1 0.00 0.00 1.74; C2 2.08 5.22 1.93; H3 1.14 5.51 2.42; H4 2.95 5.62 2.48; N5 2.12 3.81 1.66; C6 2.95 2.93 2.30; C7 3.74 3.38 3.50; H8 4.56 2.68 3.71; H9 4.17 4.37 3.33; H10 3.09 3.44 4.38; N11 2.93 1.64 1.90; C12 3.43 0.63 2.84; H13 2.97 0.75 3.84; H14 3.17 -0.37 2.46; H15 4.53 0.66 2.95; C16 -0.80 2.88 2.88; H17 -0.52 2.07 3.59; H18 -1.52 3.55 3.38; H19 0.09 3.45 2.62; N20 -1.38 2.29 1.65; C21 -2.44 1.34 1.92; C22 -3.49 1.78 2.92; H23 -4.39 1.15 2.86; H24 -3.11 1.73 3.96; H25 -3.79 2.81 2.71; N26 -1.91 0.00 2.07; C27 -2.63 -0.92 2.96; H28 -3.69 -1.04 2.67; H29 -2.15 -1.91 2.90; H30 -2.58 -0.56 4.01; Co(s) -1.68 -0.72 0.18; Co(s) -0.38 1.51 0.06; Co(s) 0.88 -0.84 -0.08; Co(s) 2.08 5.80 0.04; Co(s) 3.35 3.61 -0.01; Co(s) 0.93 3.56 0.04; Co(s) 2.06 1.27 0.16; Co(s) -1.68 3.52 0.12; Co(s) -3.00 1.36 0.01"}}, "notes": ["Whatever has over nine atoms other than H is in a wider cell than the rest. Each energy is taken against its own cell's clean slab."], "doubts": ["Some of these results are doubtful; see the notes after them."], "notes_on_the_results": {"doubts": ["Co(CH3NC(CH3)NCH2)(Me-amd)* changes the cell's moment by -2.3 μB in rev-vdW-DF2, but by +1.3 in r²SCAN+rVV10, so their magnetic states may differ.", "The top changes the cell's moment by -0.5 μB in rev-vdW-DF2, but by +3.0 in r²SCAN+rVV10, so their magnetic states may differ."]}, "run_times": ["a search for a fragment's poses with the learned potential PET-MAD (130 atoms): 1,274 s on 16 vCPUs (Intel Xeon).", "a search for a step's saddles with the learned potential PET-MAD (130 atoms): 3,228 s on 16 vCPUs (AMD EPYC).", "rev-vdW-DF2 search for a saddle and its ends in our DFT code, with the learned potential PET-MAD choosing the steps (130 atoms): 12,525 s on 16 vCPUs (Intel Xeon).", "rev-vdW-DF2 relaxation of a slab in our DFT code (100 atoms): 225 s on 16 vCPUs (AMD EPYC).", "rev-vdW-DF2 single point on a slab in our DFT code, with a search for lower electronic states, 3 runs (100 to 130 atoms): 259 to 614 s each on 16 vCPUs (AMD EPYC, Intel Xeon).", "r²SCAN+rVV10 single point on a slab in our DFT code, with a search for lower electronic states, 2 runs (100 to 130 atoms): 455 to 949 s each on 16 vCPUs (AMD EPYC, Intel Xeon).", "optB88-vdW single point on a slab in our DFT code, with a search for lower electronic states, 2 runs (100 to 130 atoms): 285 to 838 s each on 16 vCPUs (AMD EPYC, Intel Xeon).", "RPBE single point on a slab in our DFT code, with a search for lower electronic states, 2 runs (100 to 130 atoms): 281 to 392 s each on 16 vCPUs (AMD EPYC, Intel Xeon).", "searches for saddles and their ends with a learned potential, and not DFT (130 atoms): 34 s on one shared H100.", "rev-vdW-DF2 force constants of an adsorbate by finite differences in our DFT code, 5 runs (130 atoms): 2,435 to 3,615 s each on 16 vCPUs (AMD EPYC, Intel Xeon)."]}